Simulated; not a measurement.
{"property": "capture of carriers at a defect's level", "host": "hexagonal La₂O₃", "formula": "La2O3", "space_group": "P-3m1", "defect": "Ti on a site of La", "symbol": "Ti_La", "level": "(+2/+1)", "series": ["Capture at the levels of Ti_La in hexagonal La₂O₃", "Capture at the (+2/+1) level of Ti_La in hexagonal La₂O₃, alone and with a neighbouring defect", "Capture at the (+2/+1) level of defects on a site of La in hexagonal La₂O₃", "Capture at the (+2/+1) level of Ti on a cation's site, in several hosts"], "method": "Every value is calculated by DFT, and not measured, in our plane-wave PAW DFT code. Each is under its method's name: the screened hybrid HSE06; DD-r²SCAN, which is r²SCAN with a share of 1/ε∞ = 0.225 of unscreened exact exchange; the middle-range hybrid HISS; or plain r²SCAN, whose gap is too narrow. The cell has 120 sites, on r²SCAN's lattice, with one mean-value k-point and smooth cutoffs centred on 510 eV (HSE06 and HISS) and 540 eV (DD-r²SCAN and r²SCAN). Each charge's start came from a search of many sites, shapes and spins in r²SCAN and HSE06. HSE06 relaxed those starts. To find two states that a downhill path joins, one charge's structure is then given the other charge and relaxed. Each method relaxed both states at those spins, and followed each along the line through the minima, with closed shells kept unpolarised. Lower electronic states were searched for at both minima's structures, and not at the other points. The points take a looser SCF tolerance than the default, which moved a test's energy by under 0.2 meV. Where the carrier leaves its orbital on the defect, the difference of the two curves is extended as a straight line. Levels have Kumagai and Oba's correction (Phys. Rev. B 89, 195205), and count from that method's own band edges. The ions beyond the cell are added, as a second vibration that a point charge displaces, to the relaxation energies, Huang–Rhys factors, light, barriers and cross-sections. Cross-sections follow Alkauskas, Yan and Van de Walle (Phys. Rev. B 90, 075202), on each method's anharmonic curves. All take HSE06's electron–phonon coupling with the bands within 26 meV of the edge, uncorrected for the cell's charge, and a point charge's Sommerfeld factor at HSE06's harmonic mean mass. That analysis is by our own code. There is no spin–orbit coupling, dispersion term, vibrational entropy or narrowing of the gap by vibrations.", "lab_check": {"result": "This kind missed most of the marks that were set before it was compared with measurements. Only its levels passed. The figures are HSE06's, mostly for Si, Ge and GaN, and no gate oxide or silicon nitride was checked.", "levels": "Passed in HSE06 and DD-r²SCAN, and missed in the other two. 55 of 57 were found, and missed by 0.13 eV on average (10% of the gap), and by up to 0.67. DD-r²SCAN's missed by 0.13, HISS's by 0.18 and r²SCAN's by 0.28. Differences within a host missed by 0.14 eV, which is 90% of their mean size, though those over 0.2 eV had the right sign in 93% of pairs. The only three in oxides (Ga₂O₃ and ZnO) were all about 0.4 eV too shallow (34 to 71% of their depth). HSE06's gaps of GaN and AlN are 8% too narrow, and the other hybrids' 5 to 16% too wide. Oxides' gaps may be further off.", "relaxation_energies": "Missed. 20 were too large by 0.17 eV on average (53% of the measured mean), as an offset and not a factor, and the other hybrids' were larger still. In GaN about 0.07 eV of that comes from how the measured ones are defined. Changes within a host were good to 28%, and those over 0.1 eV had the right sign in 96% of pairs. Ten phonon energies were 37% too low, largely as they leave out the ions beyond the cell.", "light": "Missed. All 16 energies were too low, by 0.45 eV on average (17%; DD-r²SCAN's missed by 12% and HISS's by 11%) and by up to 1.3 in ZnO, though changes over 0.2 eV within a host all had the right sign. Ten widths in GaN were within 11% on average, but their order was unreliable.", "cross_sections": "Missed badly. 30 of 44 got a value. The 16 that release under three times their relaxation energy were off by a median factor of 10, and by up to 10⁵. The other 14 were off by a median factor of about 6,000, and by up to 10¹⁰ or more, nearly all too low, as were all 7 at attractive centres.", "barriers": "Missed. The cross-sections' own had a value for only 11, which missed by 0.02 eV on average, or as much as their size. Of the 16 classical barriers on the curves, 8 were under 0.1 eV, and the rest were 0.12 to 2.3 eV. So a high barrier or a small cross-section here doesn't show that the real capture is slow."}, "known_error": "A random sample, of 69 levels of 25 defects, was repeated in HSE06 in a cell about twice as large, at one k-point. In gaps over 2 eV the levels moved by 0.3% of the gap on average, the relaxation energies by 1.5% of their mean and the barriers by 5% of theirs. In narrower gaps those were 1.3%, 7% and 27%, the last mostly in a few cases. Cross-sections typically moved under twofold, but at worst by over 10⁵ (in Ge). By the later, fuller set of those repeats, about one in nine distances between the minima, and one in seven Huang–Rhys factors, moved by 10% or more. Searching 26 crossings in all coordinates changed their barriers by about 20% of their mean, and lowered 5 by over 0.1 eV. In a small cell, VASP's HSE06 repeated 172 sums of the two relaxation energies to 0.3% of their mean in the wider gaps, and to 0.5% in the narrower. In one more it ended in another electronic state, and was 55% higher. A barrier that rests on an extended curve is rough. Searching 47 defects again, with three times the random moves, found a state that was over 0.1 eV lower at 5 of their 154 stable charges (3%), all in oxides.", "definitions": "Q is the mass-weighted distance along the straight line from the higher charge's minimum (x = 0) to the lower's (x = 1). A charge's relaxation energy is its energy at the other's structure above its own minimum. Its phonon energy is from the cell's curvature along Q about that minimum, and its Huang–Rhys factor counts the phonons in its relaxation. A barrier on the curves is the least classical energy at which the two states meet, with the carrier at its band's edge. Tunnelling or a crossing off the line can make a real activation energy far lower, and a repulsive centre's field adds to it. Marcus's is (released − λ)²/4λ, for the mean relaxation energy λ, where the two are within twofold. A capture is inverted if it releases more than the final charge's relaxation energy. Light's energies are vertical ones, between the level and that band's edge. They're given where they lie in the gap and both charges keep the carrier on the defect, and don't show that it glows. A width is at half height, for a Gaussian. It takes one vibration along the line for all those in the cell, and so is narrower than they would give wherever soft and stiff ones both take part. A cross-section is for direct capture by many phonons alone, into one final structure, and is the coefficient over √(3kT/m), with the density-of-states mass. It leaves out capture through excited or hydrogen-like states, other vibrations, Auger capture and light, so a real one can be far larger. The carrier is taken to be in its band, though many oxides trap holes by themselves. A host's atom between the sites, with an empty site beside it, has sometimes just swung aside by about 1 Å, with its bonds whole. A small v is a vacancy.", "notes_with_values_in_HSE06_unless_they_name_another_method": ["In this host HSE06 traps a hole with no defect, about 0.29 eV from its band's edge. So a defect binds one only by as much as its level is deeper than that.", "Some of these results are doubtful; see the notes after them."], "band_gap_eV": {"HSE06": 5.24, "DD-r²SCAN": 6.03, "HISS": 5.89, "r²SCAN": 4.23}, "level_above_valence_band_eV": {"HSE06": 0.57, "DD-r²SCAN": 1.11, "HISS": 1.13, "r²SCAN": -0.07}, "distance_between_the_minima_u½Å": {"HSE06": 3.56, "DD-r²SCAN": 3.5, "HISS": 3.54, "r²SCAN": 2.94}, "longest_move_of_an_atom_Å": {"HSE06": 0.22, "DD-r²SCAN": 0.2, "HISS": 0.21, "r²SCAN": 0.13}, "part_of_each_relaxation_energy_from_ions_beyond_the_cell_eV": 0.31, "states": [{"charge": 2, "net_spin_μB": 1, "structure_in_HSE06": "One Ti lies 0.71 Å from a 7-fold site of La, with 4 O at 1.81 to 1.83 Å.", "relaxation_is_a_rough_one_from_an_extended_curve_in": "HSE06 and r²SCAN", "relaxation_energy_eV": {"HSE06": 0.98, "DD-r²SCAN": 1.06, "HISS": 1.14, "r²SCAN": 0.7}, "phonon_energy_meV": {"HSE06": 22, "DD-r²SCAN": 23, "HISS": 24, "r²SCAN": 17}, "Huang_Rhys_factor": {"HSE06": 36.0, "DD-r²SCAN": 38.0, "HISS": 40.0, "r²SCAN": 28.0}}, {"charge": 1, "net_spin_μB": 0, "structure_in_HSE06": "One Ti lies 0.77 Å from a 7-fold site of La, with 4 O at 1.82 to 1.83 Å.", "relaxation_energy_eV": {"HSE06": 1.15, "DD-r²SCAN": 1.18, "HISS": 1.23, "r²SCAN": 0.87}, "phonon_energy_meV": {"HSE06": 25, "DD-r²SCAN": 25, "HISS": 26, "r²SCAN": 24}, "Huang_Rhys_factor": {"HSE06": 39.0, "DD-r²SCAN": 39.0, "HISS": 40.0, "r²SCAN": 29.0}}], "electron_capture": {"reaction": "Ti_La(+2) + e⁻ → Ti_La(+1)", "centre": "attractive", "energy_released_eV": {"HSE06": 4.66, "DD-r²SCAN": 4.92, "HISS": 4.76, "r²SCAN": 4.3}, "barrier_on_the_curves_eV": {"HSE06": "over 2.5", "DD-r²SCAN": "over 2.5", "HISS": "over 2.5", "r²SCAN": "over 2.5"}, "Marcus's_barrier_eV": {"HSE06": "over 2.5", "DD-r²SCAN": "over 2.5", "HISS": "over 2.5", "r²SCAN": "over 2.5"}, "emitted_light_eV": {"HSE06": 3.51, "DD-r²SCAN": 3.74, "HISS": 3.54, "r²SCAN": 3.42}, "its_width_at_0_K_eV": {"HSE06": 0.47, "DD-r²SCAN": 0.48, "HISS": 0.48, "r²SCAN": 0.45}, "absorbed_light_that_frees_the_carrier_eV": {"DD-r²SCAN": 5.98}, "doubts_on_the_cross_section": "In HSE06 the capture releases over three times its relaxation energy, where one vibration gives far too little, and other routes usually take over. An attractive centre often captures much faster through its hydrogen-like states.", "direct_multiphonon_cross_section_at_300_K_cm²": {"HSE06": "under 1e-24", "DD-r²SCAN": "under 1e-24", "HISS": "under 1e-24", "r²SCAN": "under 1e-24"}, "in_HSE06": {"coupling_eV_per_u½Å": 0.0082, "coupling_taken_at": "Ti_La(+2)", "Sommerfeld_factor_at_300_K": 13.0}}, "hole_capture": {"reaction": "Ti_La(+1) + h⁺ → Ti_La(+2)", "centre": "repulsive", "energy_released_eV": {"HSE06": 0.57, "DD-r²SCAN": 1.11, "HISS": 1.13, "r²SCAN": -0.07}, "barrier_rests_on_an_extended_curve_in": "HSE06, DD-r²SCAN and r²SCAN", "barrier_on_the_curves_eV": {"HSE06": 0.05, "DD-r²SCAN": 0.0, "HISS": 0.0}, "Marcus's_barrier_eV": {"HSE06": 0.06, "DD-r²SCAN": 0.0, "HISS": 0.0, "r²SCAN": 0.23}, "absorbed_light_that_frees_the_carrier_eV": {"HSE06": 1.72, "DD-r²SCAN": 2.29, "HISS": 2.36, "r²SCAN": 0.8}, "direct_multiphonon_cross_section_at_300_K_cm²": {"HSE06": 1.4e-17, "DD-r²SCAN": 9.7e-17, "HISS": 9.2e-17, "r²SCAN": 8.1e-21}, "its_range_among_the_hybrids_in_decades": 0.8, "in_HSE06": {"coupling_eV_per_u½Å": 0.0096, "coupling_taken_at": "Ti_La(+2)", "Sommerfeld_factor_at_300_K": 0.02, "coefficient_at_300_K_cm³_per_s": 1.1e-10, "cross_section_cm²": {"150 K": 2.6e-18, "450 K": 2.9e-17}, "its_activation_energy_near_300_K_eV": 0.05}}, "agreement_between_methods": {"the_level_lies": {"in the gap's lower half": "HSE06, DD-r²SCAN and HISS", "outside the gap": "r²SCAN"}, "the_lower_barrier_on_the_curves_is": {"the hole's": "HSE06, DD-r²SCAN, HISS and r²SCAN"}, "the_electron's_capture_is": {"inverted": "HSE06, DD-r²SCAN, HISS and r²SCAN"}, "the_hole's_capture_is": {"not inverted": "HSE06, HISS and r²SCAN", "inverted": "DD-r²SCAN"}, "range_of_λ_among_the_hybrids_as_percent_of_its_mean": 10}, "atoms_in_HSE06": {"orbital_that_takes_the_carrier": "By Löwdin's projections at x = 0.5 and one k-point, which can make like atoms differ, it has 73% on O5 (mostly p) and 6% on La8 (mostly d), and 7% on the half of the atoms that is furthest from the defect.", "bonds_and_near_distances_that_change_most_Å_from_+2_to_+1": ["La8–O5 2.667 → 2.406", "O5–La5 2.766 → 2.580", "O5–La4 2.764 → 2.580", "La8–O8 2.314 → 2.429", "La6–O6 2.687 → 2.799", "La7–O7 2.688 → 2.799"], "columns": "atom | place at x = 0, in Å from the defect's middle | move to x = 1, in Å | moments at x = 0 and 1, in μB | Bader charges likewise", "nearest_atoms": ["Ti1 | 0.00 0.00 0.00 | 0.00 -0.01 -0.05 | 0.00 0.00 | 2.27 2.27", "O1 | 0.00 0.01 -1.81 | 0.00 -0.01 -0.05 | 0.00 0.00 | -1.30 -1.30", "O2 | -1.55 0.94 0.22 | -0.03 -0.04 -0.10 | 0.03 0.00 | -1.32 -1.33", "O3 | 1.55 0.94 0.22 | 0.03 -0.04 -0.10 | 0.03 0.00 | -1.32 -1.33", "O4 | 0.00 -1.83 0.17 | 0.00 0.00 -0.05 | 0.00 0.00 | -1.34 -1.33", "O5 | 0.00 2.38 2.31 | 0.00 0.22 -0.01 | 0.83 0.00 | -0.87 -1.44", "La1 | 0.00 -2.33 -2.52 | 0.00 -0.02 -0.01 | 0.00 0.00 | 2.15 2.14", "La2 | 2.02 1.16 -2.52 | 0.01 -0.01 0.00 | 0.00 0.00 | 2.15 2.14", "La3 | -2.02 1.16 -2.52 | -0.01 -0.01 0.00 | 0.00 0.00 | 2.15 2.14", "O6 | 2.28 -1.27 2.36 | -0.02 -0.03 -0.04 | 0.00 0.00 | -1.44 -1.45", "O7 | -2.28 -1.27 2.36 | 0.02 -0.03 -0.04 | 0.00 0.00 | -1.44 -1.45", "La4 | 1.99 3.43 0.71 | -0.09 -0.04 0.04 | 0.00 0.00 | 2.16 2.16", "La5 | -2.00 3.43 0.71 | 0.09 -0.04 0.04 | 0.00 0.00 | 2.16 2.16", "La6 | 2.01 1.03 3.73 | -0.05 0.08 -0.02 | 0.00 0.00 | 2.16 2.16", "La7 | -2.01 1.03 3.73 | 0.04 0.08 -0.02 | 0.00 0.00 | 2.16 2.16", "La8 | 0.00 4.62 3.76 | 0.00 -0.09 -0.01 | 0.03 0.00 | 2.14 2.14", "O8 | 0.00 6.86 4.33 | 0.00 0.02 0.01 | 0.02 0.00 | -1.39 -1.40"]}, "curves_in_HSE06": {"columns": "x | Q in u½Å | the cell's energy in eV above its own minimum, of Ti_La(+2) | of Ti_La(+1). Brackets mark a point that the curve leaves out, as one charge's electrons are changing their state there or before it, and a dash one that wasn't obtained.", "points": ["-1.88 | -6.69 | 2.601 | 6.140", "-1.38 | -4.91 | 1.400 | 4.318", "-0.90 | -3.22 | 0.601 | 2.851", "-0.44 | -1.57 | 0.143 | 1.689", "0.00 | 0.00 | 0.000 | 0.841", "0.25 | 0.89 | 0.044 | 0.483", "0.50 | 1.78 | 0.176 | 0.220", "0.75 | 2.67 | 0.383 | 0.056", "1.00 | 3.56 | (0.620) | 0.000", "1.40 | 4.97 | (0.785) | 0.151", "1.79 | 6.35 | – | 0.615", "2.17 | 7.72 | – | 1.416", "2.56 | 9.10 | – | 2.616"]}, "host_crystal": {"primitive_cell_Å": ["3.9352 0.0000 0.0000", "-1.9676 3.4080 0.0000", "0.0000 0.0000 6.1270"], "supercell_matrix": [[2, 4, 0], [2, -2, 0], [-1, -2, -2]], "nearest_image_Å": 13.6, "means_over_directions_in_r²SCAN": {"optical_permittivity": 4.45, "static_permittivity": 26.2, "mean_longitudinal_optical_phonon_meV": 64}, "masses_of_one_band_and_valley_in_HSE06": {"electron": {"density_of_states": 1.0, "harmonic_mean": 1.0}, "hole": {"density_of_states": 2.3, "harmonic_mean": 1.9}}}, "notes_on_the_results": {"notes_with_values_in_HSE06_unless_they_name_another_method": ["In r²SCAN the level lies outside the gap, so one of the two charges would give up its carrier to a band.", "With no defect, this host traps two holes in HSE06 as an O–O bond, and this level is little deeper than that, if at all. "]}, "run_times": ["HSE06 relaxation and search for lower electronic states in our DFT code, 3 runs (120 atoms): 21 to 36 s each on one H100.", "HSE06 in our DFT code: both charges' relaxations, the points of both curves, and the searches for lower electronic states (120 atoms): 217 s on one H100.", "HSE06 relaxation of the perfect supercell, and band edges in the primitive cell, in our DFT code (120 atoms): 19 s on one H200.", "HSE06 electron–phonon couplings with the band edges in our DFT code (120 atoms): 205 s on one H100.", "DD-r²SCAN in our DFT code: both charges' relaxations, the points of both curves, and the searches for lower electronic states (120 atoms): 296 s on one H100.", "DD-r²SCAN relaxation of the perfect supercell, and band edges in the primitive cell, in our DFT code (120 atoms): 19 s on one H200.", "HISS in our DFT code: both charges' relaxations, the points of both curves, and the searches for lower electronic states (120 atoms): 280 s on one H100.", "HISS relaxation of the perfect supercell, and band edges in the primitive cell, in our DFT code (120 atoms): 31 s on one H200.", "r²SCAN in our DFT code: both charges' relaxations, the points of both curves, and the searches for lower electronic states (120 atoms): 1,122 s on 32 vCPUs (AMD EPYC 9755).", "r²SCAN relaxation of the perfect supercell, and band edges in the primitive cell, in our DFT code (120 atoms): 18 s on 32 vCPUs (AMD EPYC)."]}